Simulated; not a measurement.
{"formula": "C24H12Cl4N4O2S8", "space_group": "P-1", "property": "orbital make-up of the electronic states", "method": {"name": "r²SCAN+rVV10, with Löwdin's projections of the states", "program": "our DFT code", "known_error": "In our tests on 61 crystals, our DFT code and VASP agreed within 0.05 eV on a centre and 1 point on a share nine times in ten, but another choice of orbitals often changes a share by 10 to 60% of itself, and typically moves a centre by 0.1 eV, or by 0.3 for an early metal's d and 0.7 for a metal's p."}, "notes": ["Our DFT code projects the states on free atoms' orbitals, made orthogonal by Löwdin's method, and our own script averages over energy, so counts and shares are approximate.", "A shell's centre is the mean energy of the middle 80% of its filled states, over all its element's atoms, and its marks are the means around their 10% and 90% points. Its count includes its share of the bonds, so a formally empty shell has one too.", "Energies are from the Fermi level, and states are counted down to −12 eV. A shell may have gaps between its marks, so its centre is a mean and needn't be a level. Weight in a distant band can pull a mark far out, and the centre too.", "Densities of states are of both spins, and are converged to about 5%, except beside narrow peaks and in dips. Those at the Fermi level are averaged over about 0.1 eV, so beside a steep edge they take in its tail.", "The rest of the states lies in shells that aren't named, such as most elements' outer s, or in no orbital, as between the atoms."], "caution": "Some of these results are doubtful; see the notes after them.", "values": {"filled_shells": {"C 2p": {"electrons_per_atom": 2.5, "centre_eV": -6.46, "lower_mark_eV": -10.5, "upper_mark_eV": -2.1}, "H 1s": {"electrons_per_atom": 0.6, "centre_eV": -8.22, "lower_mark_eV": -11.3, "upper_mark_eV": -5.8}, "O 2p": {"electrons_per_atom": 4.6, "centre_eV": -4.57, "lower_mark_eV": -8.3, "upper_mark_eV": -2.2}, "N 2p": {"electrons_per_atom": 3.5, "centre_eV": -5.9, "lower_mark_eV": -11.3, "upper_mark_eV": -2.9}, "S 3p": {"electrons_per_atom": 3.7, "centre_eV": -5.31, "lower_mark_eV": -9.0, "upper_mark_eV": -2.2}, "Cl 3p": {"electrons_per_atom": 5.0, "centre_eV": -4.99, "lower_mark_eV": -8.2, "upper_mark_eV": -3.0}}, "states_at_the_fermi_level_per_eV_per_atom": 0.097, "mean_states_per_eV_per_atom_in_ranges_from_the_fermi_level": {"−1.5 to 0 eV": 0.077, "−0.3 to 0 eV": 0.073, "0 to 0.3 eV": 0.092, "0 to 1.5 eV": 0.025}, "shares_at_the_fermi_level_percent": {"S 3p": 45, "C 2p": 42, "O 2p": 8, "N 2p": 2, "Cl 3p": 2, "the rest": 2}, "states_at_the_fermi_level_per_eV_per_atom_of_its_element": {"C 2p": 0.091, "H 1s": 0.0, "O 2p": 0.2, "N 2p": 0.022, "S 3p": 0.3, "Cl 3p": 0.02}}, "structure": {"cell": {"a": 3.66, "b": 12.116, "c": 15.585, "alpha": 94.49, "beta": 95.04, "gamma": 98.54}, "sites": [["C", "2i", 0.0239, 0.1149, 0.2844], ["C", "2i", 0.0905, 0.0374, 0.6549], ["C", "2i", 0.1364, 0.1909, 0.222], ["C", "2i", 0.1569, 0.9521, 0.5974], ["C", "2i", 0.1857, 0.3043, 0.23], ["C", "2i", 0.3069, 0.6978, 0.1478], ["C", "2i", 0.3335, 0.5752, 0.5573], ["C", "2i", 0.3508, 0.2508, 0.0779], ["C", "2i", 0.3646, 0.8102, 0.1542], ["C", "2i", 0.4015, 0.466, 0.5796], ["C", "2i", 0.4493, 0.6057, 0.475], ["C", "2i", 0.4683, 0.2508, 0.9966], ["H", "2i", 0.1198, 0.7764, 0.6132], ["H", "2i", 0.1321, 0.355, 0.2867], ["H", "2i", 0.1193, 0.126, 0.6471], ["H", "2i", 0.2088, 0.6475, 0.198], ["H", "2i", 0.2493, 0.9517, 0.5337], ["H", "2i", 0.3127, 0.8658, 0.2083], ["O", "2i", 0.1802, 0.6379, 0.606], ["N", "2i", 0.0212, 0.0049, 0.2715], ["N", "2i", 0.083, 0.8558, 0.6367], ["S", "2i", 0.2175, 0.1262, 0.1229], ["S", "2i", 0.3274, 0.3719, 0.1431], ["S", "2i", 0.3894, 0.6281, 0.0519], ["S", "2i", 0.4834, 0.1264, 0.9343], ["Cl", "2i", 0.2919, 0.4316, 0.6804], ["Cl", "2i", 0.3929, 0.7381, 0.4496]], "relaxed_in": "r²SCAN+rVV10", "starting_structure": "a measured one from the Crystallography Open Database"}, "ground_state": {"method": "r²SCAN+rVV10", "program": "our DFT code", "energy_above_hull_meV_per_atom": 344, "magnetic_order": "none"}, "notes_on_the_results": {"notes": ["What a shell has below the lowest energy that is counted, as in the 2s bands of N, O and F, is left out, so its count can be short. That limit may run through a band here, so the marks and centres of C 2p, H 1s and N 2p may depend on it.", "Within 1.5 eV of the Fermi level the density of states, per eV and atom and averaged over about 0.1 eV, is highest (0.14) at −1.35 eV. It stays above half of that from −1.78 to −1.23 eV, which reaches beyond those 1.5 eV. Unaveraged, it is under 0.002, as in a gap or a very light band, from about +0.52 to +1.62 eV.", "The remaining notes are on the crystal's structure and ground state.", "Its volume ends 5% smaller than in the measured structure from which it began. The calculation leaves out thermal and zero-point expansion.", "The ground state's Fermi level lies about 0.6 eV below a gap of about 1.1 eV, with 2 holes between them for every 54 atoms."]}, "run_times": {"this_property": ["Our DFT code, r²SCAN+rVV10 single point with density of states (54 atoms, 90 k-points, 540-point k-mesh for the density of states): 9.8 min on 16 vCPUs (Intel Xeon)."]}}